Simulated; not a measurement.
{"formula": "Ca2FeIr2", "space_group": "Immm", "property": "magnetic ground state among collinear orders", "method": {"name": "r²SCAN", "program": "dft", "known_error": "On metals of V to Ni other than oxides and halides in our tests, it told rightly whether a magnet has a net moment or is an antiferromagnet in 82 of 96, made strong magnets' net moments 14% too large on average, and gave moments to 13 of 22 that have no magnetic order. Its competing phases and elements may have used any of our builds. Put on one zero, their energies agreed within 0.13 meV per atom in nine of ten, but about one magnetic run in fifty ended in another state."}, "notes": ["The moments are spins alone, and a site's is that within a sphere whose radius is about 0.4 of its atom's shortest bond.", "The values with spin–orbit coupling rest on a further run, with no atom moved and the spins started along c. All the others leave it out.", "r²SCAN puts the magnetic metals Cr, Fe and Co too low in energy beside many of their compounds, so one that has been made can seem unstable, most of all where that element is among its competing phases.", "Plain r²SCAN's moments in the antiferromagnetic metals that we tested were about right where the measured ones are large, but 1 to 2 μB too high where those are about 2 μB or less. Plain r²SCAN also gives moments, small or large, to many metals that have no magnetic order."], "caution": "Some of these results are doubtful; see the notes after them.", "structure": {"cell": {"a": 4.151, "b": 5.33, "c": 9.101}, "sites": [["Ca", "4i", 0, 0, 0.2978], ["Fe", "2b", 0, 0.5, 0.5], ["Ir", "4g", 0, 0.2629, 0]], "relaxed_in": "r²SCAN", "starting_structure": "a calculated one from the Alexandria database"}, "values": {"magnetic_order": "antiferromagnetic", "kind_of_order_is_decided_in_this_method": true, "net_moment_μB_per_formula_unit": 0.0, "site_moments_μB": {"Fe": [2.96, -2.96]}, "with_spin_orbit": {"sizes_of_spin_moments_μB": {"Fe": 2.95}}, "without_it_on_the_same_k_points": {"sizes_of_spin_moments_μB": {"Fe": 2.96}}, "list_of_orders": [{"order": "the ground state's order (spins opposed in all of the Fe–Fe pairs at 4.18 Å, all at 5.29 Å and half at 5.67 Å)", "energy_meV_per_magnetic_atom": -121}, {"order": "spins opposed in all of the Fe–Fe pairs at 4.18 Å, none at 5.29 Å and half at 5.67 Å", "energy_meV_per_magnetic_atom": -75}, {"order": "spins opposed in none of the Fe–Fe pairs at 4.18 Å, none at 5.29 Å and all at 5.67 Å", "energy_meV_per_magnetic_atom": -51}, {"order": "spins opposed in none of the Fe–Fe pairs at 4.18 Å, all at 5.29 Å and half at 5.67 Å", "energy_meV_per_magnetic_atom": -28}, {"order": "parallel spins", "energy_meV_per_magnetic_atom": 0}]}, "ground_state": {"method": "r²SCAN", "program": "dft", "energy_above_hull_meV_per_atom": 11}, "notes_on_the_results": {"notes": ["By their coarse meshes of k-points, the list's energies can be several meV off.", "Spins are opposed in all of the Fe–Fe pairs at 4.15 Å and in all at 5.33 Å. The spins form alternating (110) layers, 3.3 Å apart.", "This is the lowest state found from six collinear starts. The list's distances and energies, per Fe, are from rougher runs with fewer k-points, on the structure relaxed from parallel spins. With the two compared states relaxed and with the full k-points, this state lies 125 meV per Fe below parallel spins. The list leaves out the state without moments, which lies at +1295."]}}